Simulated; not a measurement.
{"film": "amorphous In–Ga–Zn oxide (In:Ga:Zn = 1:3:6)", "defect": "one added H", "method": "Plane-wave PAW DFT in VASP 6.6.1, with the potentials In_d, Ga_d_GW, Zn, O and H, at 450 eV, in a periodic amorphous cell of about 72 metal atoms, made self-consistent at the one k-point (¼, ¼, ¼). Each run begins with a rough one in PBEsol, which in a charged cell gives a BRMIX warning, as it starts from neutral atoms. Every run is a single point at a structure that r²SCAN relaxed in our DFT code, in a cell that a learned potential had quenched. A defect's structure is a minimum from a search about one site. It needn't be the lowest there, nor its charge the stable one. The cell has one defect for about 100 O, and a uniform background cancels any charge. Its O are matched to the perfect film's by the least movement, which also names any vacant site, and a distance from the defect is from the nearest of that site and its H. r²SCAN and LAK are meta-GGAs, and HSE06 is a screened hybrid. A shift is a core electron's binding energy, as XPS sees it, less its element's mean in the perfect cell. An initial-state shift has no hole, and is that of the depth of r²SCAN's 1s level, for the metals too. A shift with the hole comes from the cost in total energy of taking an electron from one atom's O 1s, In 3d, Ga 2p or Zn 2p shell and out of the cell, while the valence electrons relax, without spin, and the atoms and the other core electrons are held. That cost less the 1s level's depth is set against its mean over eight O, or two atoms of that metal, drawn at random from the perfect cell, and the difference is added to the initial-state shift. A defect's cell is aligned with the perfect one on the levels of the half of the atoms that lie furthest from the defect. The atoms described are any hydroxyl's O, the nearest metal to any H on metal and, where electrons are trapped, the nearby metal or pair of metals whose spheres gain most s electrons in r²SCAN. Beside an H, those must also match the metals that hold the electrons in our DFT code. If that leaves no O or no metal, the most changed one is added, which is that within 4 Å whose 1s level the defect moves most, up or down. In, Ga and Zn count as bonded to O within 2.65, 2.35 and 2.5 Å, and to H within 2.45, 2.2 and 2.25, and H to O within 1.3.", "film's_making": "The film is modelled by 8 cubic, periodic and stoichiometric cells of 154 atoms, with no surface and no hydrogen of their own. A learned potential cooled each from a melt, at 10 K/ps from 1,900 to 700 K, at no pressure. r²SCAN relaxed the cells to zero pressure, though a cube keeps a shear stress of about 1 GPa, and aged them: it put a vacancy (neutral, and +2) or a proton at each O, or a hydride beside each metal atom, relaxed, undid that and relaxed again, and kept any form that was over 0.04 eV lower with no O–O or metal–metal bond. A wider search can still find lower ones. A sputtered or ALD film isn't made so, and its structure may differ.", "known_errors": "An initial-state shift can have the wrong sign beside a defect: in our first 450 or so defects, r²SCAN's hole added 0.4 to 1.0 eV at a hydroxyl, and took 0.3 to 1.0 eV from a metal with trapped electrons, 0.2 ± 0.1 from a hydride's metal and 0.1 ± 0.2 from an O beside a vacancy. Beside a charged defect that was alone, with no free carriers, the shifts would be roughly 0.2 eV higher for each positive charge and lower for each negative one, which can be 100% of them, and that isn't added. The few drawn atoms leave the zero of the shifts with a hole unsure by about 0.04 eV, or 8% of a shift of 0.5 eV. In five defects' cells, a cutoff of 600 eV or four k-points moved r²SCAN's shifts by at most 0.01 eV, or 2% of their mean size. Between gases, such shifts were within about 5% of those of PySCF with all electrons, though each metal had only two or three gases. No larger cell was tried, and no second code has repeated a film.", "lab_check": "Against hydroxyls' measured O 1s shifts in eight crystalline hydroxides and oxyhydroxides, r²SCAN's were 14% (0.16 eV) off on average, mostly too small, which passes our bar of 25%. LAK's and HSE06's were 12% off. In amorphous InGaZnO₄, ZnGa₂O₄ and ZnAl₂O₄, seven separations of O 1s from a metal's line, less the same in that metal's own oxide, were 92% (0.23 eV) off in r²SCAN, which misses that bar, though the sources themselves scatter by 0.1 to 0.3 eV. The shifts of metal–metal bonds in GaSe and InSe had the right sign and were 33% too small, but are too few for a test. No shift at a vacancy or a hydride was checked.", "series": "XPS shifts: added H atoms in amorphous In–Ga–Zn oxide (In:Ga:Zn = 1:3:6)", "cell": {"name": "cell 4, site 91", "atoms_with_no_defect": "In7 Ga21 Zn42 O84", "side_Å": 12.47, "film's_density_g/cm³": 5.44}, "charge": "+1", "hydrogen_is": "a hydroxyl", "atoms_within_4_Å_of_the_defect_or_described_below,_by_their_numbers_in_this_cell,_xyz_in_Å": "H 154: 0.00 0.00 0.00; O 106: 0.82 0.51 0.23; O 115: -1.44 -0.93 -0.29; Ga 14: 0.92 1.77 -1.19; Zn 62: -0.32 1.84 1.64; In 3: -0.14 -2.57 -0.08; O 97: -0.61 0.20 2.68; O 116: -0.18 1.17 -2.51; O 90: -0.54 2.74 -0.07; O 91: 1.81 -2.07 -0.75; In 4: 2.87 -0.35 0.08; Ga 12: -2.76 -0.33 0.87; Zn 57: 0.56 -1.31 2.92; O 143: 2.78 1.10 -1.45; O 127: -2.70 1.39 1.37; Zn 60: -2.76 -0.59 -1.90; O 102: 2.55 -1.29 1.97; O 103: -0.59 -2.77 2.19; O 81: 0.19 -2.04 -2.96; Ga 13: -0.09 -0.33 -3.58; O 120: 1.51 2.05 2.75; Zn 43: -2.65 2.70 -0.13; O 138: -3.21 1.36 -1.65; Zn 46: -1.83 2.18 -2.79", "atoms": [{"line": "O 1s of atom 106", "is": "a hydroxyl's O", "neighbours_(and_how_many_O_each_metal_has)": "Ga at 1.91 Å (5 O), In at 2.23 Å (6 O), Zn at 2.24 Å (6 O); H at 0.994 Å", "from_the_defect_Å": 0.99, "in_the_perfect_film": "Ga at 1.89 Å (5 O), Zn at 1.99 Å (4 O), In at 2.13 Å (6 O), In at 2.48 Å (6 O)", "moved_from_there_Å": 0.31, "initial-state_shift_in_r²SCAN_eV": 0.5, "of_which_the_change_from_the_perfect_film_eV": 1.01, "shift_with_the_hole_eV": {"r²SCAN": 1.09, "LAK": 1.21, "HSE06": 1.11}}, {"line": "In 3d of atom 4", "is": "the most changed metal within 4 Å", "neighbours": "O at 2.11, 2.14, 2.18, 2.22, 2.23 and 2.30 Å; nearest metal Zn at 3.13 Å", "from_the_defect_Å": 2.89, "in_the_perfect_film": "O at 2.13, 2.13, 2.13, 2.21, 2.24 and 2.30 Å; nearest metal Ga at 3.09 Å", "moved_from_there_Å": 0.08, "initial-state_shift_in_r²SCAN_eV": 0.04, "of_which_the_change_from_the_perfect_film_eV": 0.36, "shift_with_the_hole_eV": {"r²SCAN": 0.15, "LAK": 0.14, "HSE06": 0.13}}], "other_atoms_within_4_Å": {"columns": "the atom (and its neighbours), its distance from the defect in Å, its initial-state shift in r²SCAN, and the change in that from the perfect film, in eV", "rows": ["O 115 (InGaZn) 1.74 0.24 0.54", "Ga 14 (5 O) 2.33 -0.06 0.20", "Zn 62 (6 O, was 4 O) 2.48 -0.28 0.03", "In 3 (5 O, was 6 O) 2.58 0.49 0.04", "O 97 (InZn2) 2.76 -0.50 0.11", "O 116 (Ga2Zn) 2.77 -0.35 0.11", "O 90 (Ga2Zn2) 2.79 -0.50 0.02", "O 91 (In2GaZn) 2.85 -0.11 -0.01", "Ga 12 (4 O) 2.91 0.25 0.14", "Zn 57 (4 O) 3.25 0.46 0.23", "O 143 (InGa2) 3.32 0.20 0.22", "O 127 (GaZn3, was InGaZn2) 3.33 -0.33 -0.18", "Zn 60 (5 O) 3.40 0.14 0.09", "O 102 (In2Zn2, was In2Zn) 3.47 -0.01 0.33", "O 103 (In2GaZn) 3.58 1.00 0.34", "O 81 (Ga2Zn, was InGa2Zn) 3.60 -0.40 -0.30", "Ga 13 (4 O) 3.60 -0.45 -0.02", "O 120 (GaZn3) 3.74 0.13 -0.10", "Zn 43 (5 O) 3.78 -0.51 -0.10", "O 138 (Zn4) 3.85 -0.22 -0.07", "Zn 46 (4 O) 3.99 -0.13 -0.01"]}, "initial-state_shifts_in_r²SCAN_of_the_cell's_83_O_other_than_a_hydroxyl's": {"mean_change_from_the_perfect_film_of_the_12_within_4_Å_eV": 0.08, "greatest_eV": {"here": 1.0, "at_the_same_sites_in_the_perfect_film": 0.88}, "number_over_+0.8_eV": {"here": 2, "at_the_same_sites_in_the_perfect_film": 1}}, "rough_addition_to_the_shifts_beside_the_defect_if_it_were_alone,_with_no_background_or_free_carriers,_as_a_point_charge_in_the_film's_calculated_static_permittivity_eV": 0.23, "mean_seconds_for_one_hole_on_16_vCPUs,_with_the_last_two_starting_from_r²SCAN's_orbitals": {"the start in PBEsol": 207, "r²SCAN": 249, "LAK": 344, "HSE06": 2372}, "run_times": ["r²SCAN ground state, with core levels and field gradients, in VASP, 2 runs (154 to 155 atoms): 477 to 676 s each on 16 vCPUs (AMD EPYC, Intel Xeon).", "single points with a core hole in r²SCAN, then LAK, then HSE06, in VASP, 2 runs (155 atoms): 3,163 to 3,186 s each on 16 vCPUs (AMD EPYC, Intel Xeon).", "LAK ground state, with core levels and field gradients, in VASP (155 atoms): 526 s on 16 vCPUs (AMD EPYC).", "HSE06 ground state, with core levels and field gradients, in VASP (155 atoms): 2,984 s on 16 vCPUs (AMD EPYC)."]}